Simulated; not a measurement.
{"formula": "YS", "space_group": "Fm-3m", "property": "relaxed structure and ground state", "method": {"name": "PBE+D3", "program": "dft", "in_general": "The crystal is relaxed with density functional theory in a plane-wave PAW code, using PBE+D3, with spin. That is PBE, a GGA functional, with the D3(BJ) correction for dispersion forces. DFT starts from a learned potential's guess (PET-MAD or PET-OMat) where that lies near the starting structure, and from the starting structure too where the guess goes far. A few collinear magnetic orders are tried wherever a moment survives, and the relaxation keeps the starting symmetry unless such an order lowers it. All this is at 0 K, for perfectly ordered crystals, without zero-point energy, spin–orbit coupling or a Hubbard U."}, "values": {"volume_Å3_per_atom": 20.43, "density_g_per_cm3": 4.92, "formation_energy_eV_per_atom": -2.169, "band_gap_eV": 0.0, "magnetic_order": "none"}, "structure": {"cell": {"a": 5.467}, "sites": [["Y", "4a", 0, 0, 0], ["S", "4b", 0.5, 0.5, 0.5]], "relaxed_in": "PBE+D3", "starting_structure": "a measured one from the Crystallography Open Database", "before_relaxation": {"space_group": "Fm-3m", "cell": {"a": 5.487}, "sites": [["Y", "4a", 0, 0, 0], ["S", "4b", 0.5, 0.5, 0.5]]}}, "measured": ["Measured at an unlisted temperature: a = 5.487 Å (High Temperature Science 2, 398, 1970; COD 1539528). The relaxed volume is 1.1% smaller."], "notes_on_the_results": {"notes": ["Relaxed YS: space group Fm-3m, 2 atoms in the primitive cell, 20.43 Å³ per atom, 4.92 g/cm³", "Neighbours: Y has 6 S at 2.73 Å [YS₆ octahedron]. S has 6 Y at 2.73 Å. The shortest Y–Y distance is 3.87 Å.", "Formation energy: −2.169 eV per atom, from hcp Y (space group P6_3/mmc) and orthorhombic S₈ (space group Fddd).", "Magnetism: no moments. No lower state came from starting with parallel spins.", "Band gap (PBE+D3): none, so it is a metal. The density of states at the Fermi level, averaged over about 0.1 eV, is 0.45 per eV per atom."]}, "run_times": {"this_calculation": ["PBE+D3 single point, 4 runs (2 atoms): from 1 s (6×6×6 k-mesh, spin-polarised) to 3 s (11×11×11 k-mesh, spin-polarised, light settings) on 4 vCPUs, summing to 7 s.", "PBE+D3 relaxation, 2 runs (2 atoms): 5 s (13×13×13 k-mesh, 5 steps) and 5 s (17×17×17 k-mesh, 4 steps) on 4 vCPUs.", "PBE+D3 single point with band energies (2 atoms, 10×10×10 k-mesh, bands at 177 k-points): 2 s on 4 vCPUs (AMD EPYC).", "s-dftd3, D3 dispersion energies at several volumes (2 atoms): 1 s on 4 vCPUs (AMD EPYC).", "Together these used 80 vCPU-seconds."]}}